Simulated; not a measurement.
{"film": "amorphous In–Zn oxide (In:Zn = 1:5)", "defect": "an oxygen vacancy", "method": "Plane-wave PAW DFT in VASP 6.6.1, with the potentials In_d, Ga_d_GW, Zn, O and H, at 450 eV, in a periodic amorphous cell of about 72 metal atoms, made self-consistent at the one k-point (¼, ¼, ¼). Each run begins with a rough one in PBEsol, which in a charged cell gives a BRMIX warning, as it starts from neutral atoms. Every run is a single point at a structure that r²SCAN relaxed in our DFT code, in a cell that a learned potential had quenched. A defect's structure is a minimum from a search about one site. It needn't be the lowest there, nor its charge the stable one. The cell has one defect for about 100 O, and a uniform background cancels any charge. Its O are matched to the perfect film's by the least movement, which also names any vacant site, and a distance from the defect is from the nearest of that site and its H. r²SCAN and LAK are meta-GGAs, and HSE06 is a screened hybrid. A shift is a core electron's binding energy, as XPS sees it, less its element's mean in the perfect cell. An initial-state shift has no hole, and is that of the depth of r²SCAN's 1s level, for the metals too. A shift with the hole comes from the cost in total energy of taking an electron from one atom's O 1s, In 3d, Ga 2p or Zn 2p shell and out of the cell, while the valence electrons relax, without spin, and the atoms and the other core electrons are held. That cost less the 1s level's depth is set against its mean over eight O, or two atoms of that metal, drawn at random from the perfect cell, and the difference is added to the initial-state shift. A defect's cell is aligned with the perfect one on the levels of the half of the atoms that lie furthest from the defect. The atoms described are any hydroxyl's O, the nearest metal to any H on metal and, where electrons are trapped, the nearby metal or pair of metals whose spheres gain most s electrons in r²SCAN. Beside an H, those must also match the metals that hold the electrons in our DFT code. If that leaves no O or no metal, the most changed one is added, which is that within 4 Å whose 1s level the defect moves most, up or down. In, Ga and Zn count as bonded to O within 2.65, 2.35 and 2.5 Å, and to H within 2.45, 2.2 and 2.25, and H to O within 1.3.", "film's_making": "The film is modelled by 6 cubic, periodic and stoichiometric cells of 150 atoms, with no surface and no hydrogen of their own. A learned potential cooled each from a melt, at 30 K/ps from 1,900 to 700 K, at no pressure. Most compositions were cooled more slowly, but those like this one then tend to crystallise. 2 more of this film's cells were dropped for beginning to crystallise. r²SCAN relaxed the cells to zero pressure, though a cube keeps a shear stress of about 1 GPa, and aged them: it put a vacancy (neutral, and +2) or a proton at each O, or a hydride beside each metal atom, relaxed, undid that and relaxed again, and kept any form that was over 0.04 eV lower with no O–O or metal–metal bond. A wider search can still find lower ones. A sputtered or ALD film isn't made so, and its structure may differ.", "known_errors": "An initial-state shift can have the wrong sign beside a defect: in our first 450 or so defects, r²SCAN's hole added 0.4 to 1.0 eV at a hydroxyl, and took 0.3 to 1.0 eV from a metal with trapped electrons, 0.2 ± 0.1 from a hydride's metal and 0.1 ± 0.2 from an O beside a vacancy. Beside a charged defect that was alone, with no free carriers, the shifts would be roughly 0.2 eV higher for each positive charge and lower for each negative one, which can be 100% of them, and that isn't added. The few drawn atoms leave the zero of the shifts with a hole unsure by about 0.04 eV, or 8% of a shift of 0.5 eV. In five defects' cells, a cutoff of 600 eV or four k-points moved r²SCAN's shifts by at most 0.01 eV, or 2% of their mean size. Between gases, such shifts were within about 5% of those of PySCF with all electrons, though each metal had only two or three gases. No larger cell was tried, and no second code has repeated a film.", "lab_check": "Against hydroxyls' measured O 1s shifts in eight crystalline hydroxides and oxyhydroxides, r²SCAN's were 14% (0.16 eV) off on average, mostly too small, which passes our bar of 25%. LAK's and HSE06's were 12% off. In amorphous InGaZnO₄, ZnGa₂O₄ and ZnAl₂O₄, seven separations of O 1s from a metal's line, less the same in that metal's own oxide, were 92% (0.23 eV) off in r²SCAN, which misses that bar, though the sources themselves scatter by 0.1 to 0.3 eV. The shifts of metal–metal bonds in GaSe and InSe had the right sign and were 33% too small, but are too few for a test. No shift at a vacancy or a hydride was checked.", "series": "XPS shifts: oxygen vacancies in amorphous In–Zn oxide (In:Zn = 1:5)", "cell": {"name": "cell 2, site 143", "atoms_with_no_defect": "In12 Zn60 O78", "side_Å": 12.24, "film's_density_g/cm³": 5.92}, "charge": "0", "metals_about_the_vacant_site_in_the_perfect_film": "InZn3", "atoms_within_4_Å_of_the_defect_or_described_below,_by_their_numbers_in_this_cell,_xyz_in_Å": "the vacant site: 0.00 0.00 0.00; Zn 14: -0.57 -1.43 -0.43; Zn 29: 0.39 -0.08 1.66; In 6: -1.79 1.05 0.66; Zn 68: 1.90 0.78 -1.56; O 78: -1.19 1.96 -1.26; O 116: 1.12 -2.52 -0.37; O 123: -0.54 1.69 2.26; O 147: -1.18 -1.40 -2.25; O 107: 2.26 0.15 1.87; Zn 37: -1.79 0.49 -2.46; O 106: -0.56 -1.17 2.94; Zn 50: 2.82 -1.67 -0.70; O 146: -2.10 -2.79 0.17; O 93: 1.22 0.22 -3.28; O 120: -3.17 -0.39 1.45; Zn 23: 0.28 3.24 -1.39; Zn 44: -1.16 -2.80 1.89; O 82: 2.19 2.58 -1.17; O 148: 3.59 0.14 -0.70; Zn 16: 0.30 -1.46 -3.59", "about_this_form": ["In r²SCAN this form's highest filled level lies 0.3 to 0.7 eV under the conduction edge. "], "atoms": [{"line": "O 1s of atom 148", "is": "the most changed O within 4 Å", "neighbours_(and_how_many_O_each_metal_has)": "Zn at 1.97 Å (4 O), Zn at 1.98 Å (4 O), Zn at 2.00 Å (3 O), In at 2.14 Å (5 O)", "from_the_defect_Å": 3.66, "in_the_perfect_film": "Zn at 1.96 Å (4 O), Zn at 1.98 Å (5 O), In at 2.13 Å (5 O), Zn at 2.23 Å (4 O)", "moved_from_there_Å": 0.03, "initial-state_shift_in_r²SCAN_eV": 0.57, "of_which_the_change_from_the_perfect_film_eV": 0.33, "shift_with_the_hole_eV": {"r²SCAN": 0.5, "LAK": 0.51, "HSE06": 0.55}}, {"line": "Zn 2p of atom 14", "is": "a metal with a share of the trapped electrons", "neighbours": "O at 1.93, 2.01 and 2.13 Å; nearest metal Zn at 2.66 Å", "from_the_defect_Å": 1.6, "in_the_perfect_film": "O at 1.91, 1.96, 1.97 and 2.01 Å; nearest metal Zn at 2.76 Å", "moved_from_there_Å": 0.41, "s_electrons_gained_in_r²SCAN": 0.06, "initial-state_shift_in_r²SCAN_eV": 0.85, "of_which_the_change_from_the_perfect_film_eV": 0.82, "shift_with_the_hole_eV": {"r²SCAN": 0.05, "LAK": -0.04, "HSE06": 0.0}}, {"line": "In 3d of atom 6", "is": "a metal with a share of the trapped electrons", "neighbours": "O at 2.13, 2.14, 2.14 and 2.21 Å; nearest metal Zn at 2.66 Å", "from_the_defect_Å": 2.18, "in_the_perfect_film": "O at 2.10, 2.14, 2.14, 2.19 and 2.23 Å; nearest metal Zn at 2.87 Å", "moved_from_there_Å": 0.15, "s_electrons_gained_in_r²SCAN": 0.06, "initial-state_shift_in_r²SCAN_eV": 0.23, "of_which_the_change_from_the_perfect_film_eV": 0.1, "shift_with_the_hole_eV": {"r²SCAN": -0.3, "LAK": -0.32, "HSE06": -0.35}}], "other_atoms_within_4_Å": {"columns": "the atom (and its neighbours), its distance from the defect in Å, its initial-state shift in r²SCAN, and the change in that from the perfect film, in eV", "rows": ["Zn 29 (3 O, was 4 O) 1.71 0.52 0.79", "Zn 68 (3 O, was 4 O) 2.58 1.22 0.67", "O 78 (InZn3) 2.62 0.17 0.10", "O 116 (Zn4) 2.79 0.44 0.06", "O 123 (InZn3) 2.87 -0.17 -0.06", "O 147 (Zn4) 2.90 -0.24 0.02", "O 107 (InZn2, was InZn3) 2.94 -0.09 0.00", "Zn 37 (4 O) 3.08 0.14 0.00", "O 106 (Zn4) 3.21 -0.51 -0.11", "Zn 50 (4 O) 3.35 0.69 0.09", "O 146 (InZn3) 3.50 0.28 -0.23", "O 93 (Zn4) 3.50 0.69 0.31", "O 120 (In3Zn) 3.51 -0.13 -0.12", "Zn 23 (4 O) 3.53 -0.25 0.03", "Zn 44 (4 O) 3.57 0.22 -0.07", "O 82 (Zn4) 3.58 0.16 0.15", "Zn 16 (4 O) 3.88 -0.13 -0.04"]}, "initial-state_shifts_in_r²SCAN_of_the_cell's_77_O": {"mean_change_from_the_perfect_film_of_the_11_within_4_Å_eV": 0.04, "greatest_eV": {"here": 0.81, "at_the_same_sites_in_the_perfect_film": 0.79}, "number_over_+0.8_eV": {"here": 1, "at_the_same_sites_in_the_perfect_film": 0}}, "mean_seconds_for_one_hole_on_16_vCPUs,_with_the_last_two_starting_from_r²SCAN's_orbitals": {"the start in PBEsol": 160, "r²SCAN": 254, "LAK": 411, "HSE06": 2097}, "run_times": ["r²SCAN ground state, with core levels and field gradients, in VASP, 2 runs (149 to 150 atoms): 463 s each on 16 vCPUs (AMD EPYC, Intel Xeon).", "single points with a core hole in r²SCAN, then LAK, then HSE06, in VASP, 3 runs (149 atoms): 2,386 to 3,379 s each on 16 vCPUs (AMD EPYC, Intel Xeon).", "LAK ground state, with core levels and field gradients, in VASP (149 atoms): 671 s on 16 vCPUs (AMD EPYC).", "HSE06 ground state, with core levels and field gradients, in VASP (149 atoms): 1,528 s on 16 vCPUs (AMD EPYC)."]}